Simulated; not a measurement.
{"formula": "Tl3Fe2Br8", "space_group": "P1", "property": "refractive index and optical absorption", "method": {"name": "r²SCAN+U+rVV10 by independent particles, moved to HSE06's gap, without excitons, local fields, phonons or spin–orbit coupling", "program": "dft", "known_error": "We have no test on magnets, and in our tests on 54 other crystals with direct gaps over 1.2 eV, it missed the refractive index measured below the gap by 3% on average."}, "notes": ["In a magnet one shift for all transitions is crude, and those within an ion's own shell, which colour many such crystals, are missing. If p, d or f levels of Tl form a band edge, spin–orbit coupling mixes them, which can brighten a weak or forbidden transition, though not one that parity forbids, and can shrink the spread between polarisations.", "The onsets share the error of HSE06's gap. In our tests on 44 magnetic insulators of 3d metals, HSE06 missed the measured gap, mostly an edge of absorption, by 0.7 eV on average, and was usually too wide.", "The remaining notes are on the crystal's structure and ground state.", "In our tests on five chlorides and bromides, the gap in r²SCAN with a U was up to 1.5 eV too narrow.", "r²SCAN+U+rVV10 can choose the wrong magnetic order, or give one to a crystal that really has none.", "With a U, an order of the d orbitals can distort a crystal far more than it really does."], "structure": {"cell": {"a": 7.659, "b": 7.869, "c": 8.365, "alpha": 70.95, "beta": 74.88, "gamma": 65.96}, "sites": [["Tl", "1a", 0, 0, 0], ["Tl", "1a", 0.2205, 0.4934, 0.0749], ["Tl", "1a", 0.6097, 0.3573, 0.5568], ["Fe", "1a", 0.329, 0.948, 0.3719], ["Fe", "1a", 0.9027, 0.591, 0.7062], ["Br", "1a", 0.0188, 0.1634, 0.305], ["Br", "1a", 0.2096, 0.3143, 0.7811], ["Br", "1a", 0.3218, 0.7956, 0.6627], ["Br", "1a", 0.4421, 0.7265, 0.2033], ["Br", "1a", 0.522, 0.1396, 0.2985], ["Br", "1a", 0.6912, 0.4044, 0.8956], ["Br", "1a", 0.7721, 0.8907, 0.7938], ["Br", "1a", 0.9065, 0.6414, 0.4026]], "relaxed_in": "r²SCAN+U+rVV10 (U = 2.5 eV on Fe)", "starting_structure": "a calculated one from the Alexandria database"}, "values": {"refractive_index_at_long_wavelengths": 2.08, "electronic_permittivity": 4.34, "refractive_index_at_589_nm": 2.23, "refractive_index_at_589_nm_by_polarisation": {"at 5° from a": 2.16, "at 21° from c": 2.24, "nearly perpendicular to the ac plane": 2.27}, "birefringence_at_long_wavelengths": 0.067, "birefringence_at_589_nm": 0.111, "abbe_number": null, "onset_of_direct_absorption_at_1_per_μm_eV": 1.76, "onset_above_band_gap_eV": 0.06, "onset_of_direct_absorption_at_10_per_μm_eV": 3.34, "direct_absorption_at_589_nm_per_μm": 0, "efficiency_of_an_ideal_solar_cell_0.5_μm_thick_by_direct_absorption_percent": 17.3}, "ground_state": {"method": "r²SCAN+U+rVV10", "program": "dft", "energy_above_hull_meV_per_atom": 62, "magnetic_order": "antiferromagnetic"}, "notes_on_the_results": {"notes": ["Every transition is moved up by 0.53 eV, which makes the least direct gap 1.72 eV, as in HSE06. The band gap in HSE06 is 1.70 eV, and without phonons nothing is absorbed between the two.", "The transition across r²SCAN+U+rVV10's least direct gap is forbidden or nearly so: its Kane energy 2|p|²/m is under 0.01 eV. No transition at that point up to 3.0 eV higher has a mean Kane energy of 1 eV.", "Some polarisation reaches 1 per μm at 1.74 eV, and at 1.83 eV all of them do, a spread of 0.09 eV. The first polarisation lies at 33° from c and the last at 45° from c, 78° apart.", "Up to 9 eV, the mean ε₂, smoothed by 0.1 eV, has peaks of 1.4 at 3.5 eV and 6.0 at 6.1 eV.", "The mean index rises by 0.1608 from 656 to 486 nm, for an Abbe number of 7.6, which doesn't count, since the crystal absorbs at or near those wavelengths.", "Sunlight (AM1.5G) offers 22.6 mA/cm² above the band gap of 1.70 eV, of which a film 500 nm thick on a mirror, with no reflection at its front, absorbs 13.5. With only the radiative loss of a perfect absorber with that gap, a film's efficiency would be 17.3%.", "The remaining notes are on the crystal's structure and ground state.", "The crystal's relaxation began in space group C2/m with 13 atoms in the primitive cell, and didn't keep that symmetry."]}, "run_times": {"this_property": ["HSE06 single point with band energies (26 atoms, 8 k-points, bands at 5 k-points, spin-polarised): 77 s on 32 vCPUs (AMD EPYC).", "r²SCAN+U+rVV10 single point with independent-particle optics (26 atoms, 48 k-points, 295 bands, k·p interpolation between the k-points, spin-polarised): 6.3 min on 16 vCPUs (Intel Xeon).", "r²SCAN+U+rVV10 single point with independent-particle optics (26 atoms, 48 k-points, 1 k-point for the optics, 63 empty bands, spin-polarised): 5.7 min on 16 vCPUs (Intel Xeon).", "Together these used 3.9 vCPU-hours."]}}